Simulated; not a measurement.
{"formula": "Y4AgIn", "space_group": "P4/mmm", "property": "magnetic ground state among collinear orders", "method": {"name": "r²SCAN", "program": "dft", "known_error": "On metals with no moment on V to Ni or in an f shell in our tests, it told rightly whether a magnet has a net moment or is an antiferromagnet in 4 of 7, gave moments to 7 of 18 that have no magnetic order, and made weak magnets' moments several times too large. Its competing phases and elements may have used any of our builds. Put on one zero, their energies agreed within 0.13 meV per atom in nine of ten, but about one magnetic run in fifty ended in another state."}, "notes": ["The moments are spins alone, and a site's is that within a sphere whose radius is about 0.4 of its atom's shortest bond.", "A label such as Y1 counts that element's sites, in the structure's order.", "The polarisation is averaged over about 0.1 eV.", "r²SCAN can give a metal moments that are too large, or that the real one lacks, and can choose the wrong order."], "caution": "Some of these results are doubtful; see the notes after them.", "structure": {"cell": {"a": 3.669, "c": 12.511}, "sites": [["Y", "2g", 0, 0, 0.3429], ["Y", "2h", 0.5, 0.5, 0.1435], ["Ag", "1a", 0, 0, 0], ["In", "1d", 0.5, 0.5, 0.5]], "relaxed_in": "r²SCAN", "starting_structure": "a calculated one from the Alexandria database"}, "values": {"magnetic_order": "ferromagnetic", "kind_of_order_is_decided_in_this_method": false, "net_moment_μB_per_formula_unit": 2.55, "magnetisation_T": 0.18, "site_moments_μB": {"Y1": 0.32, "Y2": 0.27}, "spin_polarisation_at_fermi_level_percent": 12, "list_of_orders": [{"order": "parallel spins", "energy_meV_per_magnetic_atom": 0}, {"order": "spins opposed in none of the Y2–Y2 pairs at 3.59 Å, none of the Y1–Y2 pairs at 3.60 Å and all of the Y1–Y1 pairs at 3.93 Å", "energy_meV_per_magnetic_atom": 0.5}, {"order": "spins opposed in all of the Y2–Y2 pairs at 3.59 Å, none of the Y1–Y2 pairs at 3.60 Å and none of the Y1–Y1 pairs at 3.93 Å", "energy_meV_per_magnetic_atom": 3.7}]}, "ground_state": {"method": "r²SCAN", "program": "dft", "energy_above_hull_meV_per_atom": 49}, "notes_on_the_results": {"notes": ["By their coarse meshes of k-points, the list's energies can be several meV off.", "The magnetic order is undecided, since the lowest states are too close to rank with confidence. One of them has opposed spins and no net moment, and the values are for another.", "This is the lowest state found from 17 collinear starts. The list's distances and energies, per Y, are from rougher runs with fewer k-points, on the structure relaxed from parallel spins. With the two compared states relaxed and with the full k-points, the best other state lies 1.4 meV per Y higher. The list leaves out further states, from +5.8 up."]}}